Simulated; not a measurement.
{"formula": "Ag2BiO3", "space_group": "Pnn2", "property": "Seebeck coefficient against doping and temperature", "of": {"carriers": "holes"}, "method": {"name": "Boltzmann equation at a constant relaxation time, on r²SCAN's bands with spin–orbit coupling", "program": "The DFT code and BoltzTraP2 26.3.1", "known_error": "In our tests on 18 doped crystals with gaps under 1 eV in r²SCAN, it missed 76 measured coefficients by 24 μV/K in the median, and nine in ten by under 100. Our checks add no k-points between the lines that a note describes, so a value can occasionally be off by several times what they show, above all where many bands cross near an edge, as in a supercell."}, "notes": ["Each mass is that of one parabolic band with as many holes and the same conductivity or Seebeck coefficient. Those are of the holes alone, and count the undoped crystal's own among them.", "The values without an axis are for grains of all orientations side by side.", "While one sign of carrier conducts, the coefficient depends on how the relaxation time changes with energy, and not on its length. The second set of values has scattering in proportion to the density of states, which in doped crystals missed measurements by more, nearly always falling short, and sometimes had the wrong sign.", "Doping only moves the Fermi level in the static crystal's bands, which is crude at 10²¹ per cm³. Phonon drag and polarons are left out, and whether the crystal can be so doped or so heated isn't calculated.", "The remaining notes are on the crystal's structure and ground state.", "r²SCAN puts Cu's and Ag's filled d levels too high, so such a compound's gap is typically 0.8 to 1.5 eV too narrow, and can close."], "caution": "Some of these results are doubtful; see the notes after them.", "structure": {"cell": {"a": 6.041, "b": 6.302, "c": 9.595}, "sites": [["Ag", "4c", 0.0278, 0.2532, 0], ["Ag", "4c", 0.2467, 0.0011, 0.2569], ["Bi", "2a", 0, 0, 0.6459], ["Bi", "2b", 0, 0.5, 0.3554], ["O", "4c", 0.1085, 0.7139, 0.5075], ["O", "4c", 0.1738, 0.6844, 0.1968], ["O", "4c", 0.1969, 0.8214, 0.8186]], "relaxed_in": "r²SCAN", "starting_structure": "a measured one from the Crystallography Open Database"}, "values": {"net_doping_per_cm3": [1e+18, 1e+19, 1e+20, 1e+21], "seebeck_coefficient_microvolt_per_K": {"300 K": [526, 329, 150, 63], "600 K": [636, 440, 251, 112], "900 K": [369, 496, 321, 154]}, "seebeck_coefficient_with_scattering_by_density_of_states_microvolt_per_K": {"300 K": [474, 278, 101, -33], "600 K": [560, 363, 171, 10], "900 K": [473, 418, 229, 54]}, "seebeck_coefficient_by_axis_microvolt_per_K": {"a": {"300 K": [525, 329, 148, 59], "600 K": [639, 444, 256, 133], "900 K": [321, 510, 341, 183]}, "b": {"300 K": [524, 328, 149, 78], "600 K": [643, 448, 260, 125], "900 K": [382, 506, 331, 162]}, "c": {"300 K": [528, 332, 152, 43], "600 K": [625, 429, 237, 78], "900 K": [385, 473, 293, 116]}}, "conductivity_over_relaxation_time_1e18_per_ohm_m_s": {"300 K": [0.021, 0.21, 2.0, 13], "600 K": [0.017, 0.17, 1.6, 11], "900 K": [0.034, 0.13, 1.2, 9.1]}, "conductivity_over_relaxation_time_by_axis_1e18_per_ohm_m_s": {"a": {"300 K": [0.013, 0.13, 1.3, 7.4], "600 K": [0.01, 0.1, 0.98, 6.9], "900 K": [0.024, 0.082, 0.77, 6.3]}, "b": {"300 K": [0.028, 0.28, 2.6, 18], "600 K": [0.022, 0.22, 2.1, 16], "900 K": [0.047, 0.17, 1.6, 13]}, "c": {"300 K": [0.023, 0.23, 2.2, 14], "600 K": [0.018, 0.18, 1.7, 10], "900 K": [0.032, 0.12, 1.1, 7.8]}}, "undoped_seebeck_coefficient_microvolt_per_K": {"600 K": 339, "900 K": 243}, "undoped_seebeck_coefficient_with_scattering_by_density_of_states_microvolt_per_K": {"600 K": 687, "900 K": 441}, "undoped_seebeck_coefficient_by_axis_microvolt_per_K": {"a": {"600 K": 243, "900 K": 173}, "b": {"600 K": 304, "900 K": 257}, "c": {"600 K": 453, "900 K": 275}}, "undoped_conductivity_over_relaxation_time_1e18_per_ohm_m_s": {"600 K": 0.00096, "900 K": 0.03}, "undoped_conductivity_over_relaxation_time_by_axis_1e18_per_ohm_m_s": {"a": {"600 K": 0.00064, "900 K": 0.021}, "b": {"600 K": 0.0013, "900 K": 0.041}, "c": {"600 K": 0.00094, "900 K": 0.027}}, "undoped_carriers_of_each_sign_per_cm3": {"600 K": 4e+16, "900 K": 1.7e+18}, "fermi_level_below_the_valence_band_top_eV": {"300 K": [-0.09, -0.03, 0.05, 0.2], "600 K": [-0.25, -0.13, -0.01, 0.16], "900 K": [-0.39, -0.27, -0.09, 0.12]}, "conductivity_mass_in_electron_masses": {"300 K": [1.3, 1.3, 1.4, 2.1], "600 K": [1.7, 1.7, 1.8, 2.6], "900 K": [2.3, 2.3, 2.4, 3.1]}, "seebeck_mass_in_electron_masses": {"300 K": [1.3, 1.3, 1.3, 2.1], "600 K": [1.5, 1.5, 1.6, 2.1], "900 K": [1.8, 1.8, 1.9, 2.1]}, "highest_power_factor_over_relaxation_time_1e10_W_per_m_K2_s": {"300 K": 5.1, "600 K": 14, "900 K": 22}, "doping_at_that_power_factor_per_cm3": {"300 K": 1e+21, "600 K": 7e+20, "900 K": 9e+20}, "seebeck_coefficient_at_that_power_factor_microvolt_per_K": {"300 K": 63, "600 K": 128, "900 K": 158}, "with_a_coefficient_of_at_least_100_microvolt_per_K": {"highest_power_factor_over_relaxation_time_1e10_W_per_m_K2_s": {"300 K": 4.6}, "doping_at_that_power_factor_per_cm3": {"300 K": 1e+20}, "seebeck_coefficient_at_that_power_factor_microvolt_per_K": {"300 K": 135}}, "gap_of_these_bands_eV": 0.92}, "ground_state": {"method": "r²SCAN", "program": "dft", "energy_above_hull_meV_per_atom": 0, "magnetic_order": "none"}, "notes_on_the_results": {"notes": ["The undoped crystal's own electrons and holes change the coefficient by 10 μV/K or more up to 10¹⁹ per cm³ at 900 K, and the second set's often at heavier doping and lower temperature too. Those values hang on the gap, and on giving electrons and holes the same relaxation time. r²SCAN usually makes a gap too narrow. HSE06 gives these bands a gap of 1.50 eV.", "The bands have a gap of 0.92 eV, against a gap of 0.97 eV without spin–orbit coupling.", "Within 0.3 eV of their top, the valence bands have maxima at the zone-boundary point k = (0.5, 0.5, 0.5) (one valley), at a point near k = (0.1, 0.28, 0) (2 valleys, in one spin–orbit branch, 0.19 eV lower), at a point near k = (0.1, 0.28, 0) (4 valleys, in one spin–orbit branch, 0.20 eV lower), at the zone-boundary point k = (0, 0.5, 0.5) (one valley, 0.23 eV lower) and further off at other points. Here k is in the reciprocal axes of the conventional cell. Valleys with a barrier of under 15 meV between them count as one. Where the coupling parts the spins, a valley that is named for a point may lie beside it. Where two bands cross, the interpolation can make the crossing look like a valley.", "The sums count the calculated bands' states within 1.2 eV of the band edges, with BoltzTraP2's limit on the Fermi function's argument (fd._FD_XMAX) set to 60. For the second set, our script finds the mean squared velocity at each energy in bins of 0.005 meV, on up to eight randomly shifted k-meshes.", "BoltzTraP2 interpolated the bands from 558 k-points that symmetry leaves distinct, and misses further points near the edges by about 1 meV. The crystal's lattice planes lie up to 9.6 Å apart, so each k-point near a band edge was put on a line of 16 across the zone, at right angles to those planes. As a check, the sums were repeated with lines of half as many, and with a Fourier series that is smoother from one line to the next, each time with other random shifts. That changes the given tables of Seebeck coefficients and conductivities by 2% or less, with a coefficient's size taken as at least 86 μV/K and at most 500.", "The undoped values hang on the gap, and the coefficient above all on the assumption that electrons and holes have the same relaxation time. At 600 K they hold only for a perfect crystal, since a real one's defects can outnumber so few carriers. At 300 K so few carriers cross the gap that they aren't given.", "The highest power factor is sought among the dopings of 10¹⁷ to 10²¹ per cm³ that give the coefficient the carriers' own sign, and leave the Fermi level within 0.5 eV of the gap. At 300 K it is still rising at one of those limits. At 300 K its coefficient is under 100 μV/K in size, so the carriers' own conduction of heat would leave a poor thermoelectric."]}, "run_times": {"this_property": ["r²SCAN+SOC single point with band energies (24 atoms, 24 k-points, bands at 30 k-points): 3.4 min on 4 vCPUs (Intel Xeon Platinum 8488C).", "r²SCAN+SOC single point with band energies, 2 runs (24 atoms, 24 k-points): 36 s (bands at 8 k-points) and 2.8 min (bands at 133 k-points) on 16 vCPUs (AMD EPYC).", "r²SCAN+SOC single point with band energies, 3 runs (24 atoms, 24 k-points): from 6.6 min to 12 min (both of those: bands at 142 k-points) on 16 vCPUs (Intel Xeon), summing to 28 min.", "BoltzTraP2, band interpolation and Boltzmann transport, 3 runs (24 atoms, 26 bands): from 12 s (308 irreducible k-points) to 19 s (558 irreducible k-points) on 4 vCPUs (AMD EPYC), summing to 49 s.", "BoltzTraP2, band interpolation and search for valleys (24 atoms, 26 bands, 139 irreducible k-points): 2 s on 4 vCPUs (Intel Xeon).", "Together these used 8.7 vCPU-hours."]}}